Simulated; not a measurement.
{"formula": "KNaFe2I8", "space_group": "C2/m", "property": "orbital make-up of the electronic states", "method": {"name": "r²SCAN+U+rVV10 (U = 2.5 eV on Fe), with Löwdin's projections of the states", "program": "our DFT code", "known_error": "In our tests on eleven compounds of Cr to Ni, VASP's U, which acts on other orbitals than our DFT code's, gave the d states 1 to 9 points more of the valence edge, in one made the lowest empty state another band's, and moved the d states' centre up by up to 0.4 eV and the anion's p down by up to 0.6 in the five where those were compared, while another choice of orbitals often changes a share by 10 to 60% of itself."}, "notes": ["Our DFT code projects the states on free atoms' orbitals, made orthogonal by Löwdin's method, and our own script averages over energy, so counts and shares are approximate.", "A shell's centre is the mean energy of the middle 80% of its filled states, over all its element's atoms, and its marks are the means around their 10% and 90% points. Its count includes its share of the bonds, so a formally empty shell has one too.", "Energies are from the valence-band top, and states are counted down to −12 eV, or −17 for K 3p and I 5p. A shell may have gaps between its marks, so its centre is a mean and needn't be a level. Weight in a distant band can pull a mark far out, and the centre too.", "The U lowers the filled states of the shell that it acts on and raises the empty ones, so these figures depend on its size.", "The shares of the highest filled and the lowest empty state are means over any states that are degenerate with them. Those within 0.3 eV can differ, since a flatter band nearby can outweigh that state.", "The rest of the states lies in shells that aren't named, such as most elements' outer s, or in no orbital, as between the atoms. Most metals' empty p shells aren't projected on, so their neighbours' counts and shares take in part of that weight.", "These states are calculated without spin–orbit coupling, which would split I 5p.", "The remaining notes are on the crystal's structure and ground state.", "In our tests on five chlorides and bromides, the gap in r²SCAN with a U was up to 1.5 eV too narrow.", "With spin–orbit coupling a gap in r²SCAN+U+rVV10 is usually too narrow, so it needn't be nearer the real one than the gap without.", "r²SCAN+U+rVV10 can choose the wrong magnetic order, or give one to a crystal that really has none."], "structure": {"cell": {"a": 11.909, "b": 8.45, "c": 10.127, "beta": 95.63}, "sites": [["K", "2a", 0, 0, 0], ["Na", "2c", 0, 0, 0.5], ["Fe", "4i", 0.3893, 0, 0.7285], ["I", "4i", 0.2631, 0, 0.5116], ["I", "4i", 0.2944, 0, 0.9428], ["I", "8j", 0.0208, 0.2563, 0.7306]], "relaxed_in": "r²SCAN+U+rVV10 (U = 2.5 eV on Fe)", "starting_structure": "a calculated one from the Alexandria database"}, "values": {"filled_shells": {"K 3p": {"electrons_per_atom": 6.0, "centre_eV": -13.09, "lower_mark_eV": -13.1, "upper_mark_eV": -13.0}, "Fe 3d": {"electrons_per_atom": 6.1, "centre_eV": -5.57, "lower_mark_eV": -6.3, "upper_mark_eV": -1.5}, "I 5p": {"electrons_per_atom": 5.5, "centre_eV": -1.4, "lower_mark_eV": -2.9, "upper_mark_eV": -0.4}}, "shares_within_0.3_eV_of_the_valence_band_top_percent": {"I 5p": 96, "Fe 3d": 4, "the rest": 1}, "shares_within_0.3_eV_of_the_conduction_band_bottom_percent": {"Fe 3d": 68, "I 5p": 28, "the rest": 4}, "shares_of_the_highest_filled_state_percent": {"I 5p": 94, "Fe 3d": 5, "the rest": 1}, "shares_of_the_lowest_empty_state_percent": {"Fe 3d": 72, "I 5p": 24, "the rest": 5}}, "ground_state": {"method": "r²SCAN+U+rVV10", "program": "our DFT code", "energy_above_hull_meV_per_atom": 85, "magnetic_order": "antiferromagnetic"}, "notes_on_the_results": {"notes": ["The highest energy at which K 3p holds most of the states is −13.04 eV, and the next band begins 0.80 eV above that.", "The remaining notes are on the crystal's structure and ground state.", "The crystal's relaxation began in space group P-3m1 with 12 atoms in the primitive cell, and didn't keep that symmetry."]}, "run_times": {"this_property": ["Our DFT code, r²SCAN+U+rVV10 single point with density of states (24 atoms, 48 k-points, 294-point k-mesh for the density of states, spin-polarised): 28 min on 16 vCPUs (Intel Xeon)."]}}